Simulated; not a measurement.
{"formula": "Y5Ir4Ag", "space_group": "P4/mmm", "property": "plasma frequency and Fermi velocity", "method": {"name": "r²SCAN", "program": "The DFT code and BoltzTraP2 26.3.1", "known_error": "In our tests on 28 metals, its plasma frequencies missed the measured ones by 13% in the median and were mostly too high, most of all in the magnets Fe and FeSn, at 1.7 and 2.6 times the measured."}, "notes": ["BoltzTraP2 interpolated the bands from 630 irreducible k-points. The sums over the Fermi surface are at 300 K, without spin–orbit coupling. The plasma frequency is Drude's, unscreened. All electrons are taken to have one mean free path λ, which isn't calculated. Correlations that make electrons heavier are left out.", "These are the figures of the magnetic order that is given, and can change much with that order."], "caution": "The crystal's structure or ground state is in some doubt; see the notes after the results.", "structure": {"cell": {"a": 3.415, "c": 17.773}, "sites": [["Y", "1a", 0, 0, 0], ["Y", "2g", 0, 0, 0.1927], ["Y", "2g", 0, 0, 0.3853], ["Ir", "2h", 0.5, 0.5, 0.097], ["Ir", "2h", 0.5, 0.5, 0.2926], ["Ag", "1d", 0.5, 0.5, 0.5]], "relaxed_in": "r²SCAN", "starting_structure": "a calculated one from the Alexandria database"}, "values": {"plasma_frequency_eV": 3.88, "rms_fermi_velocity_1e5_m_per_s": 6.34, "resistivity_times_mean_free_path_1e-16_ohm_m2": 22.0, "lowest_plasma_frequency_eV": 3.61, "highest_plasma_frequency_eV": 4.0, "resistivity_times_mean_free_path_along_best_axis_1e-16_ohm_m2": 20.4, "resistivity_times_mean_free_path_along_worst_axis_1e-16_ohm_m2": 26.2}, "ground_state": {"method": "r²SCAN", "program": "dft", "energy_above_hull_meV_per_atom": 6, "magnetic_order": "antiferromagnetic", "kind_of_order_is_decided_in_this_method": false}, "notes_on_the_results": {"notes": ["The plasma frequency is 4.00 eV in the ab plane and 3.61 along c, with a root mean square of 3.88. On their own k-mesh, these sums have 0.30 states per eV and atom at the Fermi level.", "The resistivity times λ is 20.4 × 10⁻¹⁶ Ω m² in the ab plane and 26.2 along c, with a harmonic mean of 22.0.", "The remaining notes are on the crystal's structure and ground state.", "The magnetic order is undecided, since the lowest states are too close to rank with confidence. DFT often gives a metal weak moments that the real one lacks, so this one's may not be real."]}, "run_times": {"this_property": ["r²SCAN single point with band energies, 8 runs (10 atoms, 400 k-points, spin-polarised): from 25 s (bands at 56 k-points) to 82 s (bands at 315 k-points) on 16 vCPUs (AMD EPYC), summing to 7.7 min.", "BoltzTraP2, band interpolation and Boltzmann transport, 4 runs (10 atoms, 22 bands): from 14 s (275 irreducible k-points) to 21 s (56 irreducible k-points) on 4 vCPUs (AMD EPYC), summing to 70 s.", "Together these used 2.1 vCPU-hours."]}}